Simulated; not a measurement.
{"formula": "Ca2Ni7P4", "space_group": "Pmn2_1", "property": "phonon-limited electrical resistivity", "method": {"name": "Harmonic phonons and their coupling to the electrons by linear response in PBEsol, without spin–orbit coupling, and then the Boltzmann equation, whose result our own script scales to the converged plasma energy", "program": "dft", "known_error": "In our tests on 16 compounds, which were without spin–orbit coupling, it gave 0.45 to 1.6 times the measured resistivities, and typically 0.75 times."}, "notes": ["The mesh of phonons stands for a supercell 12 Å wide. The electrons' smearing of 0.4 eV, with which the phonons were calculated, can hide a weak charge-density wave. For the sums over the Fermi surface, the phonons and their coupling were interpolated onto a much denser mesh.", "The resistivity that is given without an axis is the inverse of the conductivity's mean over directions, the mean free path is a mean too, and the plasma energy a root mean square.", "Spin fluctuations are left out, and if they are strong here they would add to the resistivity.", "In our tests on 19 superconductors, which were without spin–orbit coupling, λ in PBEsol missed the value inferred from experiment by a factor of 1.4 on average.", "It's in PBEsol since the DFT code's linear response in r²SCAN, as we've set it up, could have outlasted the time that we give a run."], "values": {"resistivity_300K_microohm_cm": 87, "resistivity_by_axis_300K_microohm_cm": {"a": 46, "b": 130, "c": 190}, "resistivity_rise_300K_percent_per_K": 0.39, "resistivity_77K_microohm_cm": 10, "resistivity_of_8nm_wire_along_best_of_three_axes_300K_microohm_cm": 57, "current_weighted_mean_free_path_300K_nm": 3.1, "drude_lifetime_300K_fs": 15, "electronic_thermal_conductivity_by_wiedemann_franz_300K_W_per_m_K": 8.5, "plasma_energy_eV": 1.9, "plasma_energy_by_axis_eV": {"a": 2.7, "b": 1.5, "c": 1.2}, "root_mean_square_fermi_speed_1e6_m_per_s": 0.18, "states_of_both_spins_at_fermi_level_per_eV_per_atom": 0.57, "electron_phonon_coupling_lambda": 0.31, "transport_electron_phonon_coupling": 0.31, "phonon_energy_below_which_half_of_the_transport_coupling_lies_meV": 21, "phonon_energy_below_which_half_of_the_resistivity_at_77K_lies_meV": 17}, "structure": {"cell": {"a": 3.667, "b": 9.126, "c": 10.292}, "sites": [["Ca", "2a", 0, 0.0607, 0], ["Ca", "2a", 0, 0.4379, 0.2154], ["Ni", "2a", 0, 0.0602, 0.6939], ["Ni", "2a", 0, 0.0945, 0.2995], ["Ni", "2a", 0, 0.3042, 0.7939], ["Ni", "2a", 0, 0.4154, 0.52], ["Ni", "2a", 0, 0.6843, 0.4799], ["Ni", "2a", 0, 0.7285, 0.8865], ["Ni", "2a", 0, 0.7474, 0.1207], ["P", "2a", 0, 0.1812, 0.5028], ["P", "2a", 0, 0.4784, 0.9346], ["P", "2a", 0, 0.8134, 0.6834], ["P", "2a", 0, 0.8429, 0.3101]], "relaxed_in": "r²SCAN", "starting_structure": "a measured one from the Crystallography Open Database"}, "ground_state": {"method": "r²SCAN", "program": "dft", "energy_above_hull_meV_per_atom": 0, "magnetic_order": "none"}, "notes_on_the_results": {"notes": ["The values aren't for the structure given, but for the one to which it relaxes again in PBEsol, where its volume is 1.8% smaller.", "In μΩ cm, the resistivity is 1207 times the transport coupling, λ_tr, over the square of the plasma energy in eV, times 0.92 for how fully 300 K excites the phonons, and times 0.92 for the rest: the current favours the states that scatter least, and the bands change within kT of the Fermi level. The rise with temperature and the value at 77 K are by Ziman's formula, which at 77 K lay 10 to 80% above the full Boltzmann equation in our tests.", "The wire is a square one along a, the best of three directions at right angles, whose walls scatter every electron diffusely. Wires in other directions may differ: in our two tests on cubic metals, they gave up to 7% more in NiAl, and about twice as much in ReO₃.", "The mean free path isn't scaled to the converged plasma energy, and its convergence with the mesh for the Fermi surface wasn't checked. With an eighth of the points on the mesh for the Fermi surface, the resistivity comes out within 1%, and the wire's differs by 1%. The density of states on the mesh for the Fermi surface is 5% above the converged one, so λ is probably about as much too high. The figure that is given for the states at the Fermi level is the converged one, and not the mesh's. The phonons' own mesh wasn't refined. At q = (0, 0, 0.5), q = (0, 0.5, 0), q = (0, 0.5, 0.5), q = (0.5, 0, 0.5), q = (0.5, 0.5, 0) and q = (0.5, 0.5, 0.5) in the reciprocal axes of the cell that is given, where a distortion would double the primitive cell, the phonons are merely interpolated, so an instability there could be missed."]}, "run_times": {"this_property": ["PBEsol single point (26 atoms, 36 k-points): 28 s on 4 vCPUs (Intel Xeon).", "PBEsol single point (26 atoms, 264 k-points): 32 s on 16 vCPUs (Intel Xeon).", "PBEsol relaxation (26 atoms, 126 k-points, 5 steps): 15 s on 16 vCPUs (AMD EPYC).", "PBEsol DFPT electron–phonon coupling with its ground state, Boltzmann resistivity and Eliashberg equations (26 atoms, 108 k-points, 4-point q-mesh, 2,048-point fine k- and q-mesh): 3.0 h on 60 vCPUs (Intel Xeon).", "Together these used 178 vCPU-hours."]}}